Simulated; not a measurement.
{"material": "amorphous SiO₂/largely crystalline HfO₂ with an oxide layer of 75% Ti and 25% Be", "family": "dipole layers between amorphous silica and largely crystalline hafnia", "design": {"dopant": "Ti", "codopant": "Be", "share": 25}, "added_cations_1e14_per_cm2": {"Be": 1.81, "Ti": 5.44}, "method": "Learned potentials made this structure. NEP89 quenched the two films, and PET-MAD relaxed them, and then, with every mass set to 25 u, melted the middle of the stack at 5000 K, held it at 3200 K for 4.5 ps, cooled it to 1400 K in 9 ps and then to 100 K, and relaxed it. r²SCAN at 500 eV (PAW, Γ point, dipole correction) then relaxed it for up to 12 steps, towards 0.12 eV/Å. Atoms tagged 0 stayed where the potentials put them, and those tagged 2 moved as one body. The undoped stacks' and crystalline oxides' values were calculated beforehand in the DFT code, with the same PAW files. A threshold shift is the vacuum step of a blank, which is the same stack with a layer of HfO₂, less this stack's.", "check_against_measurements": "This method missed its check: for six elements, differences between mean shifts were 0.32 V off, where 0.25 was allowed and predicting no change gives 0.44. That supports a large change's direction, and not its size. The other quantities are unchecked. No measured shift was compared for Be. Measured with Ti alone, in other stacks: about +0.25 V for 1 nm of its oxide (Maeng et al., Applied Physics Letters 96, 082905, 2010).", "limits": "There is no silicon channel, gate metal or fixed charge, and the layer was put at the interface by hand. The potentials have no explicit long-range electrostatics. PET-MAD's energies favour large dipoles more than r²SCAN's do, so it probably exaggerates differences between layers. The slab's free faces can set its gap. The melt's height is fixed by an assumed volume for each oxide, which the added thickness mostly repeats.", "note": "This is one small glass. Its step scatters from glass to glass by 0.6 to 1.2 V, depending on the layer, so only the mean of many is a prediction. A state's shares are as the DFT code divides it among the atoms, and another division would give other shares.", "zero_of_the_shifts": "The blank only adds HfO₂ to HfO₂, which should shift nothing, yet its vacuum step lies 0.26 ± 0.05 V from that of the stack with no layer, for an unknown cause. So the zero of these shifts is unsure by about that much, and those from the blank were mostly more negative than the measured ones. This layer's mean shift is negative from the blank and positive from the stack with no layer, so the calculation doesn't show which way it moves a threshold.", "threshold_shift_of_all_cells_V": {"mean": -0.066, "standard_error": 0.066, "cells": 126, "mean_from_the_stack_with_no_layer": 0.199}, "r2SCAN": {"vacuum_step_hafnia_less_silica_eV": -1.671, "slab_gap_eV": 3.337, "highest_filled_state_shares": {"O": 0.95, "Si": 0.0, "Hf": 0.05, "Ti": 0.0, "Be": 0.0}, "lowest_empty_state_shares": {"O": 0.19, "Si": 0.0, "Hf": 0.03, "Ti": 0.78, "Be": 0.0}, "threshold_shift_V": 0.026, "largest_force_left_eV_per_angstrom": 0.103, "dopants": {"Be": {"effective_coordination_number": 3.45, "oxygen_bond_angstrom": 1.596, "share_of_its_oxygens_on_Si": 0.0, "share_of_its_oxygens_on_Hf": 0.83}, "Ti": {"effective_coordination_number": 4.13, "oxygen_bond_angstrom": 1.83, "share_of_its_oxygens_on_Si": 0.33, "share_of_its_oxygens_on_Hf": 0.52}}, "Si_O_Si_bridges": 44, "oxygens_on_one_Si": 8, "O_O_bonds": 0}, "structure_from_the_learned_potentials": {"cell_angstrom": [10.5, 10.5, 28.0], "elements": "O Si Si O O Si Si O O Si O O Si O O O O O Si O O O O O O O O O Si O O Si O O O Si Si O O O Si O O O Si O O Si O O Si Si Si O Si O O O O Si O O Si Si Si O Si Si O O O O O O Hf O Hf Hf O O O O Hf Hf O Hf O O O O O O Hf Hf O O Hf Hf O O Hf O O Hf Hf O O O O Hf Hf O O Hf O O Hf O O O O O Hf O O Hf O Hf O Hf O O O O Hf O O O Hf O O O O Hf Ti O O Be Ti O Ti O O O O Ti Ti O O Be O O O Ti O O", "tags": "0111010000010110100011110101010100000000111101111010001110010101110110011122112221212211122212112211221222211112112111221212121112222212112211211111111111111111111111", "positions_angstrom": [[0.079, 10.281, 7.503], [4.742, 3.309, 13.964], [7.023, 5.741, 10.632], [0.867, 3.538, 9.66], [1.404, 2.57, 7.3], [6.893, 3.404, 8.934], [5.028, 10.358, 6.868], [2.867, 2.865, 5.189], [10.083, 4.404, 7.523], [9.795, 4.608, 5.912], [2.537, 8.238, 8.272], [8.222, 2.901, 9.768], [1.362, 2.436, 5.678], [9.08, 9.162, 11.503], [4.568, 0.61, 10.84], [9.0, 10.304, 5.344], [7.918, 7.07, 10.418], [5.268, 10.115, 8.447], [1.043, 3.939, 8.099], [8.203, 4.44, 5.56], [8.576, 9.156, 8.938], [5.644, 6.279, 11.282], [9.53, 2.887, 12.3], [0.699, 8.977, 9.857], [4.459, 1.349, 6.564], [0.921, 10.121, 12.123], [0.972, 0.906, 5.288], [4.406, 8.39, 10.208], [0.024, 10.211, 5.866], [9.745, 4.138, 14.897], [4.045, 9.175, 6.335], [4.573, 2.267, 10.849], [6.815, 3.069, 7.344], [0.403, 8.743, 5.345], [2.076, 5.134, 7.705], [9.358, 0.05, 8.556], [3.682, 5.298, 7.926], [0.218, 3.483, 5.151], [10.279, 6.094, 5.462], [7.656, 1.917, 5.225], [4.268, 6.825, 10.638], [0.596, 6.96, 12.638], [7.667, 4.62, 11.62], [3.222, 2.904, 10.227], [0.621, 7.326, 6.085], [3.92, 5.708, 9.486], [4.598, 2.917, 12.371], [5.18, 9.804, 10.036], [6.642, 9.497, 10.668], [2.228, 7.192, 5.874], [10.423, 9.878, 10.925], [4.264, 2.882, 6.036], [7.805, 0.562, 6.09], [8.265, 0.832, 7.635], [8.2, 3.081, 11.398], [5.684, 2.717, 9.768], [6.805, 5.019, 9.178], [6.435, 10.212, 6.085], [4.238, 3.925, 7.293], [1.58, 6.267, 11.565], [4.31, 6.599, 7.173], [1.148, 6.516, 10.004], [3.308, 7.849, 6.883], [1.824, 3.302, 10.958], [1.136, 7.752, 8.945], [9.912, 0.638, 9.972], [7.058, 3.302, 5.773], [8.003, 8.678, 10.38], [3.096, 6.834, 11.742], [5.545, 3.432, 5.156], [0.199, 7.421, 7.669], [7.189, 1.929, 12.02], [9.807, 9.291, 17.108], [6.983, 5.973, 16.853], [4.216, 3.751, 21.323], [0.334, 3.754, 22.798], [5.688, 9.186, 18.582], [2.906, 6.904, 16.834], [5.631, 5.506, 20.84], [3.102, 5.5, 21.035], [2.776, 0.249, 22.846], [6.831, 7.322, 14.645], [6.88, 2.0, 22.424], [0.521, 5.378, 18.677], [8.353, 5.501, 21.035], [6.88, 8.999, 22.424], [7.881, 2.392, 17.604], [1.748, 7.086, 18.623], [7.105, 4.253, 18.897], [8.025, 7.249, 22.847], [5.585, 3.754, 22.795], [5.629, 2.003, 20.838], [3.235, 3.622, 17.428], [1.631, 8.998, 22.425], [6.928, 7.49, 18.82], [9.725, 3.634, 19.206], [1.63, 5.5, 22.426], [4.217, 7.251, 21.324], [8.403, 1.456, 14.585], [2.429, 8.988, 17.002], [1.63, 2.0, 22.423], [0.335, 0.253, 22.797], [5.637, 1.997, 14.522], [9.468, 3.751, 21.323], [9.467, 7.252, 21.324], [0.334, 7.255, 22.8], [0.38, 2.004, 20.84], [4.97, 2.374, 17.205], [9.411, 0.557, 19.277], [8.621, 7.375, 17.445], [5.799, 5.756, 18.652], [3.103, 9.0, 21.035], [4.446, 5.377, 17.026], [8.482, 0.407, 17.596], [8.026, 0.249, 22.846], [1.773, 3.544, 18.867], [0.918, 10.355, 16.406], [4.493, 3.873, 19.16], [2.775, 7.247, 22.848], [3.102, 2.002, 21.034], [7.319, 9.062, 16.86], [8.352, 9.001, 21.035], [4.059, 1.11, 15.841], [2.776, 3.75, 22.849], [3.533, 3.142, 15.036], [9.466, 0.251, 21.322], [4.042, 10.269, 19.204], [6.179, 2.421, 18.76], [6.741, 0.388, 18.791], [4.216, 0.251, 21.322], [5.584, 0.255, 22.796], [0.382, 5.505, 20.841], [8.353, 2.002, 21.034], [5.584, 7.254, 22.799], [2.317, 9.029, 19.044], [0.381, 9.004, 20.839], [0.686, 1.454, 14.589], [5.049, 10.019, 16.604], [6.881, 5.5, 22.425], [5.631, 9.004, 20.84], [4.314, 7.485, 19.0], [1.318, 0.115, 18.664], [8.026, 3.75, 22.848], [0.528, 1.947, 18.765], [0.54, 7.551, 14.393], [1.701, 4.671, 11.806], [0.7, 9.32, 14.691], [9.663, 5.305, 15.842], [5.829, 6.059, 15.433], [2.432, 1.638, 16.907], [6.088, 8.85, 15.405], [9.721, 6.856, 15.588], [10.193, 1.434, 16.982], [9.382, 5.143, 17.355], [4.706, 7.564, 15.841], [9.802, 2.603, 14.113], [1.728, 0.754, 13.261], [1.705, 2.147, 12.092], [2.034, 6.926, 15.07], [8.499, 3.85, 18.148], [1.842, 5.137, 17.023], [9.634, 7.015, 19.099], [6.336, 9.925, 13.959], [6.958, 1.085, 13.616], [5.502, 4.704, 14.212], [3.193, 0.313, 14.209]]}, "structure_after_r2SCAN": {"cell_angstrom": [10.5, 10.5, 28.0], "elements": "O Si Si O O Si Si O O Si O O Si O O O O O Si O O O O O O O O O Si O O Si O O O Si Si O O O Si O O O Si O O Si O O Si Si Si O Si O O O O Si O O Si Si Si O Si Si O O O O O O Hf O Hf Hf O O O O Hf Hf O Hf O O O O O O Hf Hf O O Hf Hf O O Hf O O Hf Hf O O O O Hf Hf O O Hf O O Hf O O O O O Hf O O Hf O Hf O Hf O O O O Hf O O O Hf O O O O Hf Ti O O Be Ti O Ti O O O O Ti Ti O O Be O O O Ti O O", "tags": "0111010000010110100011110101010100000000111101111010001110010101110110011122112221212211122212112211221222211112112111221212121112222212112211211111111111111111111111", "positions_angstrom": [[0.079, 10.281, 7.503], [4.956, 3.254, 13.827], [7.088, 5.744, 10.625], [0.889, 3.524, 9.654], [1.404, 2.57, 7.3], [6.941, 3.416, 8.913], [5.028, 10.358, 6.868], [2.867, 2.865, 5.189], [10.083, 4.404, 7.523], [9.795, 4.608, 5.912], [2.537, 8.238, 8.272], [8.32, 2.951, 9.668], [1.362, 2.436, 5.678], [9.09, 9.216, 11.522], [4.551, 0.576, 10.802], [9.0, 10.304, 5.344], [7.956, 7.091, 10.423], [5.268, 10.115, 8.447], [1.043, 3.939, 8.099], [8.203, 4.44, 5.56], [8.575, 9.167, 8.95], [5.699, 6.244, 11.29], [9.724, 2.888, 12.114], [0.65, 8.907, 9.849], [4.459, 1.349, 6.564], [1.016, 10.106, 12.021], [0.972, 0.906, 5.288], [4.462, 8.347, 10.173], [0.024, 10.211, 5.866], [10.083, 4.078, 14.691], [4.045, 9.175, 6.335], [4.617, 2.225, 10.756], [6.815, 3.069, 7.344], [0.403, 8.743, 5.345], [2.076, 5.134, 7.705], [9.358, 0.05, 8.556], [3.682, 5.298, 7.926], [0.218, 3.483, 5.151], [10.279, 6.094, 5.462], [7.656, 1.917, 5.225], [4.333, 6.793, 10.624], [0.629, 6.912, 12.506], [7.803, 4.634, 11.573], [3.282, 2.89, 10.13], [0.621, 7.326, 6.085], [3.963, 5.677, 9.483], [4.694, 2.876, 12.262], [5.198, 9.778, 10.02], [6.655, 9.512, 10.672], [2.228, 7.192, 5.874], [10.444, 9.872, 10.896], [4.264, 2.882, 6.036], [7.805, 0.562, 6.09], [8.265, 0.832, 7.635], [8.357, 3.113, 11.292], [5.769, 2.648, 9.721], [6.82, 5.026, 9.179], [6.435, 10.212, 6.085], [4.238, 3.925, 7.293], [1.662, 6.214, 11.492], [4.31, 6.599, 7.173], [1.223, 6.456, 9.942], [3.308, 7.849, 6.883], [1.901, 3.273, 10.899], [1.148, 7.721, 8.931], [9.943, 0.639, 9.956], [7.058, 3.302, 5.773], [8.02, 8.698, 10.4], [3.149, 6.822, 11.714], [5.545, 3.432, 5.156], [0.199, 7.421, 7.669], [7.355, 1.95, 11.896], [10.093, 9.226, 16.881], [7.272, 5.918, 16.593], [4.534, 3.698, 21.055], [0.653, 3.701, 22.53], [5.989, 9.128, 18.322], [3.2, 6.85, 16.565], [5.95, 5.453, 20.573], [3.42, 5.448, 20.767], [3.094, 0.197, 22.578], [7.128, 7.266, 14.367], [7.198, 1.947, 22.156], [0.83, 5.323, 18.414], [8.672, 5.448, 20.768], [7.199, 8.947, 22.156], [8.177, 2.346, 17.345], [2.049, 7.03, 18.354], [7.414, 4.204, 18.641], [8.344, 7.196, 22.58], [5.903, 3.701, 22.528], [5.947, 1.951, 20.57], [3.528, 3.569, 17.157], [1.949, 8.946, 22.157], [7.228, 7.429, 18.558], [10.029, 3.566, 18.944], [1.949, 5.447, 22.158], [4.536, 7.198, 21.057], [8.689, 1.444, 14.394], [2.732, 8.932, 16.749], [1.949, 1.947, 22.156], [0.653, 0.201, 22.529], [5.856, 1.936, 14.354], [9.786, 3.698, 21.056], [9.785, 7.2, 21.056], [0.652, 7.202, 22.532], [0.698, 1.952, 20.572], [5.256, 2.286, 16.982], [9.71, 0.515, 19.021], [8.917, 7.343, 17.216], [6.092, 5.69, 18.386], [3.421, 8.947, 20.768], [4.733, 5.324, 16.766], [8.778, 0.363, 17.35], [8.344, 0.197, 22.578], [2.08, 3.509, 18.609], [1.21, 10.303, 16.2], [4.811, 3.83, 18.896], [3.094, 7.195, 22.58], [3.42, 1.95, 20.767], [7.617, 9.002, 16.593], [8.671, 8.949, 20.768], [4.341, 0.997, 15.667], [3.095, 3.697, 22.581], [3.77, 3.116, 14.922], [9.785, 0.199, 21.055], [4.343, 10.217, 18.939], [6.488, 2.369, 18.505], [7.038, 0.332, 18.531], [4.534, 0.199, 21.055], [5.902, 0.202, 22.528], [0.7, 5.452, 20.573], [8.671, 1.949, 20.766], [5.902, 7.201, 22.531], [2.614, 8.969, 18.795], [0.699, 8.951, 20.572], [0.962, 1.368, 14.447], [5.347, 9.925, 16.378], [7.2, 5.447, 22.157], [5.95, 8.951, 20.573], [4.619, 7.429, 18.74], [1.599, 0.039, 18.426], [8.345, 3.697, 22.58], [0.847, 1.897, 18.506], [0.771, 7.517, 14.23], [1.819, 4.631, 11.764], [0.991, 9.284, 14.479], [9.943, 5.248, 15.624], [6.126, 6.008, 15.182], [2.708, 1.554, 16.71], [6.396, 8.779, 15.145], [9.972, 6.799, 15.392], [10.482, 1.383, 16.748], [9.667, 5.077, 17.125], [5.003, 7.502, 15.572], [10.114, 2.549, 13.9], [1.97, 0.658, 13.117], [1.817, 2.107, 12.022], [2.299, 6.876, 14.814], [8.804, 3.798, 17.897], [2.126, 5.092, 16.755], [9.949, 6.969, 18.849], [6.612, 9.893, 13.736], [7.217, 1.066, 13.46], [5.775, 4.618, 14.011], [3.465, 0.239, 14.032]]}, "run_times": ["melt and quench of 2 cells with the learned potential PET-MAD, 64 runs (166 atoms): 2,324 to 5,666 s each on 4 vCPUs (AMD EPYC, Intel Xeon).", "r²SCAN relaxation, 128 runs (166 atoms): 115 to 806 s each on 16 vCPUs (AMD EPYC, Intel Xeon).", "HSE06 single point, 4 runs (166 atoms): 637 to 804 s each on 16 vCPUs (AMD EPYC, Intel Xeon)."]}